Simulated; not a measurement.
{"formula": "Ag2GaBS4", "space_group": "I-4", "property": "large polarons", "method": {"name": "r²SCAN, by Fröhlich's model and Feynman's solution of it, from the band masses, the Born charges and the vibrations at Γ", "program": "dft", "known_error": "In our tests on six simple semiconductors and halides, the electrons' coupling lay within 20% of the value that follows from measurements in five (listed by Devreese, arXiv:cond-mat/0004497) and was half of it in CuCl (whose measured phonon we took from memory), and holes, edges of d or f bands and compounds of Pb, Bi or Po weren't tested."}, "notes": ["Masses are in electron masses, at the polar phonons' energy from each band edge, and α is the Fröhlich coupling. The model leaves out short-range forces, which can trap a carrier whatever its α.", "Here k is in the reciprocal vectors of the cell that is given.", "The remaining notes are on the crystal's structure and ground state.", "r²SCAN puts Cu's and Ag's filled d levels too high, so such a compound's gap is typically 0.6 to 1.1 eV too narrow, and can close."], "structure": {"cell": {"a": 5.611, "c": 9.543}, "sites": [["Ag", "2a", 0, 0, 0], ["Ag", "2c", 0, 0.5, 0.25], ["Ga", "2b", 0, 0, 0.5], ["B", "2d", 0, 0.5, 0.75], ["S", "8g", 0.1853, 0.2802, 0.637]], "relaxed_in": "r²SCAN", "starting_structure": "a calculated one from the Alexandria database"}, "values": {"electron_frohlich_coupling": 0.402, "electron_polaron_binding_meV": 15, "electron_polaron_mass_m_e": 0.23, "hole_frohlich_coupling": 0.836, "hole_polaron_binding_meV": 32, "hole_polaron_mass_m_e": 1.1, "mean_longitudinal_polar_phonon_meV": 38}, "ground_state": {"method": "r²SCAN", "program": "dft", "energy_above_hull_meV_per_atom": 20, "magnetic_order": "none"}, "notes_on_the_results": {"notes": ["ε∞ is 6.66 and ε₀ is 9.37, and 1/ε∞ − 1/ε₀, as a mean over directions, is 0.0434. The longitudinal polar modes that screen most lie between 25 and 78 meV. One mean stands for them only roughly.", "Electrons, at Γ: the conductivity mass is 0.22, and α uses ⟨√m⟩² = 0.22. Summed over the polar modes, α is 0.40, and with a mean phonon of 38 meV the length √(ħ/2mω) is 21.4 Å. The polaron is bound by 15.3 meV, and its mass is 0.23.", "Holes, at a point near k = (0.57, 0.02, 0.02): the conductivity mass is 0.91, and α uses ⟨√m⟩² = 0.94. Summed over the polar modes, α is 0.84, and with a mean phonon of 38 meV the length √(ħ/2mω) is 10.3 Å. The polaron is bound by 32.0 meV, and its mass is 1.1."]}, "run_times": {"this_property": ["r²SCAN DFPT Γ-point phonons, permittivity and Born charges with their ground state (8 atoms, 5×5×5 k-mesh, further k-points of its own for the field's response): 21 s on 16 vCPUs (AMD EPYC).", "r²SCAN single point with band energies, 2 runs (8 atoms, 4×4×4 k-mesh): 6 s (bands at 1 k-point) and 10 s (bands at 49 k-points) on 4 vCPUs (AMD EPYC).", "r²SCAN single point with band energies (8 atoms, 4×4×4 k-mesh, bands at 393 k-points): 11 s on 16 vCPUs (AMD EPYC).", "Together these used 9.6 vCPU-minutes."]}}